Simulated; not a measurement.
{"formula": "MnGa4", "space_group": "Im-3m", "property": "cell", "units": {"volume": "Å³ per atom", "a": "Å"}, "notes": ["A calculated cell leaves out zero-point and thermal expansion, unless its method names them.", "The starting structure is a calculated one from the Materials Project, with 5 atoms in the primitive cell.", "Each ground state has the lowest of a few collinear magnetic orders, which needn't be the real crystal's.", "A method without structure_from relaxed the crystal itself. Its time sums all of its runs on this crystal, with any search of magnetic orders. A method with structure_from starts from that ground state, whose runs its time leaves out, and so does one with relaxed_again_from, which then relaxes the crystal by its own method. Runs on elements and free atoms, which many crystals share, are mostly left out too. Machines differ, so like runs' times can differ severalfold. K-points are counted before symmetry."], "calculated": {"the local density approximation": [{"method": "LDA", "program": "our DFT code", "values": {"volume": 16.19, "a": 5.45}, "magnetic_order": "antiferromagnetic", "vCPU_hours": 0.21, "longest_run": "Our DFT code, LDA single point (10 atoms, 256 k-points, spin-polarised, light settings): 27 s on 4 vCPUs (Intel Xeon)"}], "GGAs": [{"method": "AM05", "program": "VASP 6.6.1", "values": {"volume": 16.78, "a": 5.515}, "magnetic_order": "antiferromagnetic"}, {"method": "BLYP", "program": "our DFT code", "values": {"volume": 18.69, "a": 5.717}, "magnetic_order": "antiferromagnetic", "vCPU_hours": 0.26, "longest_run": "Our DFT code, BLYP single point with band energies (10 atoms, 500 k-points, bands at 55 k-points, spin-polarised): 23 s on 4 vCPUs (Intel Xeon)"}, {"method": "PBE", "program": "our DFT code", "values": {"volume": 17.54, "a": 5.598}, "magnetic_order": "antiferromagnetic", "vCPU_hours": 0.41, "longest_run": "Our DFT code, PBE single point (10 atoms, 500 k-points, spin-polarised): 30 s on 4 vCPUs (Intel Xeon)"}, {"method": "PBEsol", "program": "our DFT code", "values": {"volume": 16.74, "a": 5.511}, "magnetic_order": "antiferromagnetic", "vCPU_hours": 0.19, "longest_run": "Our DFT code, PBEsol single point with band energies (10 atoms, 9×9×9 k-mesh, bands at 68 k-points, spin-polarised): 29 s on 4 vCPUs (Intel Xeon)"}, {"method": "revPBE", "program": "our DFT code", "values": {"volume": 17.92, "a": 5.637}, "magnetic_order": "antiferromagnetic", "vCPU_hours": 0.35, "longest_run": "Our DFT code, revPBE single point (10 atoms, 500 k-points, spin-polarised): 29 s on 4 vCPUs (Intel Xeon)"}, {"method": "RPBE", "program": "our DFT code", "values": {"volume": 18.06, "a": 5.653}, "magnetic_order": "antiferromagnetic", "vCPU_hours": 0.32, "longest_run": "Our DFT code, RPBE single point (10 atoms, 500 k-points, spin-polarised): 33 s on 4 vCPUs (Intel Xeon)"}], "GGAs with dispersion forces": [{"method": "BEEF-vdW", "program": "VASP 6.6.1", "values": {"volume": 18.11, "a": 5.658}, "magnetic_order": "antiferromagnetic"}, {"method": "optB86b-vdW", "program": "VASP 6.6.1", "values": {"volume": 17.24, "a": 5.566}, "magnetic_order": "antiferromagnetic"}, {"method": "optB88-vdW", "program": "VASP 6.6.1", "values": {"volume": 17.63, "a": 5.607}, "magnetic_order": "antiferromagnetic"}, {"method": "PBE+D3", "program": "our DFT code", "values": {"volume": 17.0, "a": 5.54}, "magnetic_order": "antiferromagnetic", "vCPU_hours": 0.21, "longest_run": "Our DFT code, PBE+D3 single point with band energies (10 atoms, 9×9×9 k-mesh, bands at 68 k-points, spin-polarised): 25 s on 4 vCPUs (Intel Xeon)"}, {"method": "rev-vdW-DF2", "program": "VASP 6.6.1", "values": {"volume": 17.35, "a": 5.578}, "magnetic_order": "antiferromagnetic"}, {"method": "revPBE+D3", "program": "our DFT code", "values": {"volume": 16.88, "a": 5.526}, "magnetic_order": "antiferromagnetic", "vCPU_hours": 0.18, "longest_run": "Our DFT code, revPBE+D3 single point (10 atoms, 256 k-points, spin-polarised, light settings): 21 s on 4 vCPUs (Intel Xeon)"}, {"method": "rVV10", "program": "VASP 6.6.1", "values": {"volume": 18.04, "a": 5.65}, "magnetic_order": "antiferromagnetic"}, {"method": "vdW-DF-cx", "program": "VASP 6.6.1", "values": {"volume": 16.99, "a": 5.539}, "magnetic_order": "antiferromagnetic"}, {"method": "vdW-DF2", "program": "VASP 6.6.1", "values": {"volume": 19.55, "a": 5.804}, "magnetic_order": "antiferromagnetic"}, {"method": "vdW-DF3-opt2", "program": "VASP 6.6.1", "values": {"volume": 17.26, "a": 5.568}, "magnetic_order": "antiferromagnetic"}], "meta-GGAs": [{"method": "LAK", "program": "VASP 6.6.1", "values": {"volume": 18.68, "a": 5.716}, "magnetic_order": "antiferromagnetic"}, {"method": "MS2", "program": "VASP 6.6.1", "notes": ["In our tests on magnetic metals, MS2's runs in VASP on one structure settled in states up to 0.17 eV per atom apart."], "values": {"volume": 16.96, "a": 5.536}, "magnetic_order": "antiferromagnetic"}, {"method": "revTPSS", "program": "VASP 6.6.1", "values": {"volume": 16.88, "a": 5.526}, "magnetic_order": "antiferromagnetic"}, {"method": "r²SCAN", "program": "our DFT code", "values": {"volume": 17.27, "a": 5.569}, "magnetic_order": "antiferromagnetic", "vCPU_hours": 0.31, "longest_run": "Our DFT code, r²SCAN single point (10 atoms, 256 k-points, spin-polarised, light settings): 21 s on 4 vCPUs (Intel Xeon)"}, {"method": "r²SCAN", "program": "VASP 6.6.1", "values": {"volume": 17.34, "a": 5.576}, "magnetic_order": "antiferromagnetic"}, {"method": "r²SCAN+D3", "program": "our DFT code", "values": {"volume": 17.0, "a": 5.54}, "magnetic_order": "antiferromagnetic", "vCPU_hours": 0.45, "longest_run": "Our DFT code, r²SCAN+D3 single point with band energies (10 atoms, 9×9×9 k-mesh, bands at 68 k-points, spin-polarised): 25 s on 16 vCPUs (Intel Xeon)"}, {"method": "r²SCAN+D4", "program": "our DFT code", "values": {"volume": 17.03, "a": 5.543}, "magnetic_order": "antiferromagnetic", "vCPU_hours": 0.43, "longest_run": "Our DFT code, r²SCAN+D4 relaxation (10 atoms, 240 k-points, spin-polarised, 6 steps): 25 s on 16 vCPUs (Intel Xeon)"}, {"method": "r²SCAN+rVV10", "program": "our DFT code", "values": {"volume": 17.07, "a": 5.548}, "magnetic_order": "antiferromagnetic", "vCPU_hours": 0.69, "longest_run": "Our DFT code, r²SCAN+rVV10 relaxation (10 atoms, 240 k-points, spin-polarised, 6 steps): 62 s on 16 vCPUs (Intel Xeon)"}, {"method": "SCAN", "program": "VASP 6.6.1", "values": {"volume": 17.0, "a": 5.539}, "magnetic_order": "antiferromagnetic"}], "hybrid functionals": [{"method": "B3LYP", "program": "our DFT code", "values": {"volume": 18.68, "a": 5.716}, "magnetic_order": "ferrimagnetic", "vCPU_hours": 7.0, "longest_run": "Our DFT code, B3LYP relaxation (10 atoms, 108 k-points, spin-polarised, 5 steps): 8.1 min on 16 vCPUs (AMD EPYC)"}, {"method": "HSE06", "program": "our DFT code", "values": {"volume": 18.12, "a": 5.658}, "magnetic_order": "antiferromagnetic", "vCPU_hours": 5.1, "longest_run": "Our DFT code, HSE06 relaxation (10 atoms, 108 k-points, spin-polarised, 5 steps): 7.0 min on 16 vCPUs (Intel Xeon)"}, {"method": "HSE06+D3", "program": "our DFT code", "values": {"volume": 17.2, "a": 5.561}, "magnetic_order": "antiferromagnetic", "vCPU_hours": 5.5, "longest_run": "Our DFT code, HSE06+D3 relaxation (10 atoms, 108 k-points, spin-polarised, 4 steps): 6.4 min on 16 vCPUs (Intel Xeon)"}, {"method": "HSEsol", "program": "our DFT code", "values": {"volume": 17.34, "a": 5.576}, "magnetic_order": "antiferromagnetic", "vCPU_hours": 6.1, "longest_run": "Our DFT code, HSEsol relaxation (10 atoms, 108 k-points, spin-polarised, 4 steps): 7.3 min on 16 vCPUs (Intel Xeon)"}, {"method": "PBE0", "program": "our DFT code", "values": {"volume": 17.95, "a": 5.641}, "magnetic_order": "ferrimagnetic", "vCPU_hours": 9.3, "longest_run": "Our DFT code, PBE0 relaxation (10 atoms, 108 k-points, spin-polarised, 4 steps): 13 min on 16 vCPUs (Intel Xeon)"}, {"method": "r²SCAN0", "program": "our DFT code", "values": {"volume": 18.1, "a": 5.657}, "magnetic_order": "antiferromagnetic", "vCPU_hours": 7.0, "longest_run": "Our DFT code, r²SCAN0 relaxation (10 atoms, 108 k-points, spin-polarised, 6 steps): 10 min on 16 vCPUs (Intel Xeon)"}, {"method": "r²SCANh", "program": "our DFT code", "values": {"volume": 17.54, "a": 5.598}, "magnetic_order": "antiferromagnetic", "vCPU_hours": 4.9, "longest_run": "Our DFT code, r²SCANh relaxation (10 atoms, 108 k-points, spin-polarised, 4 steps): 4.3 min on 16 vCPUs (AMD EPYC)"}]}, "without_a_value": [{"methods": ["PBE+U in our DFT code"], "why": "Our set-up doesn't run it: PBE+U's Hubbard U and elements' energies were fitted to oxides, and don't hold in an alloy."}, {"methods": ["OFR2 in VASP"], "why": "It gave no result. The electrons did not reach self-consistency."}]}